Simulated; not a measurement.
{"formula": "MgTe2", "space_group": "Pa-3", "property": "core-level shift in X-ray photoemission", "of": {"line": "Te 3d", "reference": "NiTe₂, in space group 164"}, "method": {"name": "r²SCAN without spin–orbit coupling, with a core electron taken out of one atom in a supercell of 24 atoms, and the valence electrons relaxed (ΔSCF). Our own script subtracts the reference crystal's result", "program": "VASP 6.6.1, with our DFT code and pydefect 0.10.1 for a charged supercell's images", "known_error": "In our tests on 31 lines of mostly covalent crystals with a gap and no oxygen or halogen, it missed the measured shifts by 0.3 eV on average, usually too high, and by about 0.9 in diamond, AlN and ZnS, while in ionic oxides most shifts were about 1 eV too high."}, "notes": ["The hole leaves the supercell charged. The screening part includes a correction of +0.27 eV for its periodic images, with the electrons' permittivity of 8.8 that our DFT code gives in r²SCAN.", "Counted from the valence band's top, as the known error's measurements of such crystals are too, a shift tells as much of that top as of the atom's charge. Counted from the Fermi level, as most spectra are, the line would lie higher by up to that top's real distance from the conduction band. The top is r²SCAN's, whose error differs between kinds of state, so a small shift between two crystals with unlike tops may be the functional's.", "If the valence band's top is mainly of the p states of Te, spin–orbit coupling would raise it, and the shift with it, by tenths of an eV.", "A positive shift is a higher binding energy than the reference's. The initial-state part is from the level's depth in the ground state, and the screening part is positive where the hole is screened less well than in the reference. Satellites, vibrations and surfaces are left out.", "The level's depth is from the crystal's own cell, and the screening part from two runs of the supercell with the same settings, with the hole and without. There the hole's atom is a species of its own, and the others may have softer PAW files.", "The reference was calculated at its measured structure.", "The remaining notes are on the crystal's structure and ground state.", "The gap in r²SCAN+rVV10 is typically 20 to 30% too narrow, by our tests."], "structure": {"cell": {"a": 7.044}, "sites": [["Mg", "4a", 0, 0, 0], ["Te", "8c", 0.3868, 0.3868, 0.3868]], "relaxed_in": "r²SCAN+rVV10", "starting_structure": "a measured one from the Crystallography Open Database"}, "values": {"binding_energy_from_the_valence_band_top_eV": 572.48, "binding_energy_shift_eV": -0.14, "initial_state_part_eV": -1.1, "screening_part_eV": 0.96, "counted_from": "the valence band's top", "reference_counted_from": "the Fermi level"}, "ground_state": {"method": "r²SCAN+rVV10", "program": "our DFT code", "energy_above_hull_meV_per_atom": 0, "magnetic_order": "none"}, "run_times": {"this_property": ["Our DFT code, r²SCAN DFPT permittivity and Born charges with their ground state (12 atoms, 54 k-points, 96-point k-mesh for the field's response in a reduced basis): 1.8 min on 16 vCPUs (AMD EPYC).", "pydefect, image-charge correction: 2 s on 4 vCPUs (AMD EPYC).", "Its runs, timed or not, include those on its reference."]}}